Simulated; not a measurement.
{"formula": "Y4PdAg2Al", "space_group": "R-3m", "property": "orbital make-up of the electronic states", "method": {"name": "r²SCAN, with Löwdin's projections of the states", "program": "our DFT code", "known_error": "In our tests on 61 crystals, our DFT code and VASP agreed within 0.05 eV on a centre and 1 point on a share nine times in ten, but another choice of orbitals often changes a share by 10 to 60% of itself, and typically moves a centre by 0.1 eV, or by 0.3 for an early metal's d and 0.7 for a metal's p."}, "notes": ["Our DFT code projects the states on free atoms' orbitals, made orthogonal by Löwdin's method, and our own script averages over energy, so counts and shares are approximate.", "A shell's centre is the mean energy of the middle 80% of its filled states, over all its element's atoms, and its marks are the means around their 10% and 90% points. Its count includes its share of the bonds, so a formally empty shell has one too.", "Energies are from the Fermi level, and states are counted down to −12 eV, or −17 for Y 4d and Al 3p. A shell may have gaps between its marks, so its centre is a mean and needn't be a level. Weight in a distant band can pull a mark far out, and the centre too.", "Densities of states are of both spins, and are converged to about 5%, except beside narrow peaks and in dips. Those at the Fermi level are averaged over about 0.1 eV, so beside a steep edge they take in its tail.", "The rest of the states lies in shells that aren't named, such as most elements' outer s, or in no orbital, as between the atoms. Most metals' empty p shells aren't projected on, so their neighbours' counts and shares take in part of that weight.", "The d shell of Y is wide enough to take in part of the neighbours' states, so its weight in the filled states and at the Fermi level can be too high."], "values": {"filled_shells": {"Y 4d": {"electrons_per_atom": 2.1, "centre_eV": -2.05, "lower_mark_eV": -4.9, "upper_mark_eV": -0.3}, "Pd 4d": {"electrons_per_atom": 9.3, "centre_eV": -3.38, "lower_mark_eV": -3.9, "upper_mark_eV": -2.7}, "Ag 4d": {"electrons_per_atom": 9.7, "centre_eV": -5.33, "lower_mark_eV": -5.5, "upper_mark_eV": -4.9}, "Al 3p": {"electrons_per_atom": 2.6, "centre_eV": -1.87, "lower_mark_eV": -4.5, "upper_mark_eV": -0.6}}, "states_at_the_fermi_level_per_eV_per_atom": 0.65, "mean_states_per_eV_per_atom_in_ranges_from_the_fermi_level": {"−1.5 to 0 eV": 0.59, "−0.3 to 0 eV": 0.55, "0 to 0.3 eV": 0.66, "0 to 1.5 eV": 0.79}, "shares_at_the_fermi_level_percent": {"Y 4d": 66, "Al 3p": 8, "Ag 4d": 3, "Pd 4d": 3, "the rest": 21}, "states_at_the_fermi_level_per_eV_per_atom_of_its_element": {"Y 4d": 0.85, "Pd 4d": 0.13, "Ag 4d": 0.069, "Al 3p": 0.4}}, "structure": {"cell": {"a": 5.079, "c": 24.925}, "sites": [["Y", "6c", 0, 0, 0.1202], ["Y", "6c", 0, 0, 0.3716], ["Pd", "3a", 0, 0, 0], ["Ag", "6c", 0, 0, 0.243], ["Al", "3b", 0, 0, 0.5]], "relaxed_in": "r²SCAN", "starting_structure": "a calculated one from the Alexandria database"}, "ground_state": {"method": "r²SCAN", "program": "our DFT code", "energy_above_hull_meV_per_atom": 12, "magnetic_order": "none"}, "notes_on_the_results": {"notes": ["Within 1.5 eV of the Fermi level the density of states, per eV and atom and averaged over about 0.1 eV, is highest (1.18) at the upper end of that range. Within 1.5 eV of the Fermi level it is lowest (0.41) at +1.10 eV."]}, "run_times": {"this_property": ["Our DFT code, r²SCAN single point with density of states (8 atoms, 8×8×8 k-mesh, 15×15×15 k-mesh for the density of states): 24 s on 16 vCPUs (AMD EPYC)."]}}